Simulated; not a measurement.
{"formula": "Tl2C2O4", "space_group": "P2_1/c", "property": "electric field gradients and quadrupole couplings", "method": {"name": "r²SCAN", "program": "dft", "known_error": "In our tests on 74 crystals, 83 quadrupole couplings of various elements lay typically 10% from the measured ones, and within 25% four times in five, though small ones can be far off."}, "notes": ["The gradients are for atoms at rest. Vzz is the tensor's principal value of largest size. A coupling is the size of eQVzz/h, for the isotope's tabulated quadrupole moment Q (Stone, IAEA, INDC(NDS)-0833, 2021). A site's number counts its element's sites in the structure's order.", "Spin–orbit coupling is left out, which can move the gradients at and beside Tl. In our tests it moved some heavy elements' by next to nothing, and Bi's in Bi₂Se₃ by over half.", "We haven't compared a gradient at Tl with measurement, so the known error doesn't cover it.", "The remaining notes are on the crystal's structure and ground state.", "The gap in r²SCAN is typically 20 to 30% too narrow, by our tests."], "values": {"sites": {"Tl": {"Vzz_1e21_V_per_m2": -8.87, "asymmetry": 0.17}, "C": {"Vzz_1e21_V_per_m2": 3.8, "asymmetry": 0.26}, "O1": {"Vzz_1e21_V_per_m2": -12.5, "asymmetry": 0.4, "Vzz_axis": "at 90° to its shortest bond (to C)", "isotope": "17O", "quadrupole_coupling_size_MHz": 7.73, "highest_NQR_line_MHz": 2.25}, "O2": {"Vzz_1e21_V_per_m2": -12.0, "asymmetry": 0.47, "Vzz_axis": "at 89° to its shortest bond (to C)", "isotope": "17O", "quadrupole_coupling_size_MHz": 7.42, "highest_NQR_line_MHz": 2.14}}}, "structure": {"cell": {"a": 6.712, "b": 5.791, "c": 6.705, "beta": 98.4}, "sites": [["Tl", "4e", 0.1882, 0.0584, 0.3194], ["C", "4e", 0.4305, 0.597, 0.4472], ["O", "4e", 0.2447, 0.5805, 0.4516], ["O", "4e", 0.4857, 0.2411, 0.6348]], "relaxed_in": "r²SCAN", "starting_structure": "a measured one from the Crystallography Open Database"}, "ground_state": {"method": "r²SCAN", "program": "dft", "energy_above_hull_meV_per_atom": 43, "magnetic_order": "none"}, "notes_on_the_results": {"notes": ["By Löwdin's projections, O1's p orbital along the axis of Vzz holds 1.79 electrons, and the two across it 1.50 each on average; O2's p orbital along the axis of Vzz holds 1.78 electrons, and the two across it 1.50 each on average. These counts move charge from anions to cations, so they compare only between sites with like neighbours, and to about 0.03 electron. In our tests such counts followed large changes of a gradient, but not always those of about 10%."]}, "run_times": {"this_property": ["r²SCAN single point with electric field gradients (16 atoms, 168 k-points): 7 s on 16 vCPUs (AMD EPYC).", "r²SCAN single point (16 atoms, 168 k-points): 9 s on 16 vCPUs (AMD EPYC).", "Together these used 4.3 vCPU-minutes."]}}